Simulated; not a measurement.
{"formula": "Tl3IF2", "space_group": "P2_1/m", "property": "effective masses", "method": {"name": "r²SCAN+rVV10 without spin–orbit coupling or phonons, as the bare bands' conductivity masses, averaged over each edge's carriers at 300 K", "program": "The DFT code and BoltzTraP2 26.3.1", "known_error": "Without spin–orbit coupling, masses in compounds of Tl, Pb, Bi, Po or At can be far off, and in our tests on two lead chalcogenides were about four times the measured ones or more."}, "notes": ["A carrier's mass is the harmonic mean over directions.", "The distance to the next band is the least at one k-point, among the states within 0.1 eV of the edge.", "Spin–orbit coupling on its heavy atoms can change the masses markedly.", "Coordinates of k are in the reciprocal axes of the conventional cell.", "The remaining notes are on the crystal's structure and ground state.", "Without spin–orbit coupling, the gap in r²SCAN+rVV10 of a halide of Tl or Pb is typically about 10% too narrow.", "With spin–orbit coupling a gap in r²SCAN+rVV10 is usually too narrow, so it needn't be nearer the real one than the gap without."], "values": {"electron_mass_mₑ": 0.48, "electron_masses_by_direction_mₑ": {"at 2° from the normal to the ab plane": 0.34, "at 2° from a": 0.56, "along b": 0.68}, "electron_density_of_states_mass_mₑ": 0.88, "effective_density_of_conduction_states_at_300_K_per_cm3": 2.1e+19, "conduction_bottom_at": "near k = (0.24, 0, −0.06)", "distance_to_the_next_conduction_band_eV": 0.18, "hole_mass_mₑ": 0.84, "hole_masses_by_direction_mₑ": {"at 11° from the normal to the ab plane": 0.55, "along b": 0.99, "at 11° from a": 1.3}, "hole_density_of_states_mass_mₑ": 1.1, "effective_density_of_valence_states_at_300_K_per_cm3": 2.9e+19, "valence_top_at": "zone-boundary point k = (0.5, 0, −0.5)", "distance_to_the_next_valence_band_eV": 0.0}, "structure": {"cell": {"a": 7.184, "b": 6.254, "c": 7.36, "beta": 99.54}, "sites": [["Tl", "2e", 0.1245, 0.25, 0.2902], ["Tl", "2e", 0.621, 0.25, 0.9534], ["Tl", "2e", 0.674, 0.25, 0.4397], ["I", "2e", 0.1254, 0.25, 0.8253], ["F", "4f", 0.4033, 0.0025, 0.3033]], "relaxed_in": "r²SCAN+rVV10", "starting_structure": "a calculated one from the Alexandria database"}, "ground_state": {"method": "r²SCAN+rVV10", "program": "dft", "energy_above_hull_meV_per_atom": 6, "magnetic_order": "none"}, "run_times": {"this_property": ["r²SCAN+rVV10 single point with band energies, 6 runs (12 atoms, 36 k-points): from 9 s (bands at 55 k-points) to 25 s (bands at 320 k-points) on 16 vCPUs, summing to 76 s.", "r²SCAN+rVV10 single point with band energies (12 atoms, 36 k-points, bands at 1 k-point): 12 s on 4 vCPUs (Intel Xeon).", "BoltzTraP2, band interpolation and Boltzmann transport (12 atoms, 5 bands, 797 irreducible k-points): 29 s on 4 vCPUs (AMD EPYC).", "Together these used 23 vCPU-minutes."]}}